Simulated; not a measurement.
{"material": "P6₃/mcm Nb₅N₆(10-10) on Fm-3m LaSb(100)", "family": "joints between two conductors", "design": {"substrate": "LaSb", "film": "Nb5N6", "fit": 1}, "method": "One abrupt interface between two stoichiometric slabs in vacuum, at 0 K, with the film strained to the substrate. Indices are on the axes of each space group's standard setting. Each crystal was relaxed beforehand in r²SCAN+rVV10 in VASP. The learned potential PET-MAD ranked its faces and endings, and with D3 chose the arrangement, and but for magnetic metals and some other magnets set the film's thinning and inner displacements and each slab's far face, which DFT holds as they are. r²SCAN+rVV10 in our DFT code (PAW, 480 eV, dipole correction) relaxed up to 6 Å on each side of the interface, and the same atoms of each slab alone, for up to three pairs of endings. The values are those of the pair with the highest work of separation less the cost of its two cuts, which is the potential's less what the bare slabs gain in DFT.", "check_against_measurements": {"summary": "The works were compared with published values for 30 pairs. The 6 pairs of solid elements, whose values rest on estimated surface energies, were 0.27 J/m² off (root mean square), but the 24 of a metal on a carbide, nitride or boride, mostly measured as liquid drops and then raised by 28% (the median by which the solid metals' calculated surface energies exceed their liquids' measured surface tensions), were 1.3 J/m² too high on average, and their differences hardly beat predicting none (1.15 against 1.26 J/m²). The work functions of 41 faces, nearly all of elements, were 0.31 eV off, and 0.11 eV too low on average. Works between other compounds, and the distance, are unchecked. About a fifth of the library was added after this comparison: most of its magnets, ordered alloys and semimetals, every crystal of over 24 atoms, and those with Pr, Nd or a noble gas.", "properties": {"work of separation": {"bar": "missed, with an error in a change of 1.18 J/m², against a bar of 0.45 and 1.44 for predicting no change", "least_change_taken_as_resolved": "1.45 J/m²"}, "contact potential": {"bar": "missed, with an error in a change of 0.41 eV, against a bar of 0.30 and 0.82 for predicting no change", "least_change_taken_as_resolved": "0.45 eV"}}}, "warnings": ["Nothing tests how far the two crystals would react in time, or whether this interface could be grown. Other faces, endings or oxygen contents can give very different values."], "caution": "Some of these results are doubtful; see the notes after them.", "substrate": {"formula": "LaSb", "space_group": "Fm-3m", "lattice_lengths_A": [6.539, 6.539, 6.539], "face": "(100)", "cells_in_the_ending": 1, "outer_planes_before_relaxing": "LaSb, LaSb at 3.3 Å", "on_the_relaxed_bare_face": "each element's outermost atom lies at a depth of 0.0 Å for Sb and 0.1 Å for La", "bare_work_function_eV": 3.91}, "film": {"formula": "Nb5N6", "space_group": "P6_3/mcm", "lattice_lengths_A": [5.2, 5.2, 10.387], "face": "(10-10)", "cells_in_the_ending": 1, "outer_planes_before_relaxing": "Nb₄N₄, Nb₄N₄ at 1.5 Å", "on_the_relaxed_bare_face": "each element's outermost atom lies at a depth of 0.0 Å for N and 0.2 Å for Nb", "note": "The lattice lengths are the unstrained crystal's, and the bare levels the strained film's.", "bare_work_function_eV": 3.62}, "fit": "2 cells of Nb₅N₆(10-10) on 5 of LaSb(100), with [1-210] along [01-3], in 106.9 Å² and 172 atoms; the film is strained by −0.5% and −0.6% in the plane and +0.5% along its normal", "values": {"work_of_separation_J_per_m2": 2.28, "shortest_distance_across_A": 2.57, "contact_potential_eV": -0.29}, "standard_errors": {"contact_potential_eV": 0.07}, "definitions": {"work_of_separation_J_per_m2": "The energy to part the interface into two relaxed slabs, with the film still strained.", "shortest_distance_across_A": "The shortest distance between an atom of the substrate and one of the film.", "contact_potential_eV": "The film's work function less the substrate's, on the bare faces that join.", "standard_errors": "Rough allowances for tied endings, a field in a slab, charge in r²SCAN's bands or a semimetal's gap on the k-mesh. They aren't statistical, and leave out the method's own error."}, "search": ["the learned potential PET-MAD, with D3's dispersion, relaxed 30 placings of 3 pairs of endings, and has a work of separation of 2.28 J/m² for this one", "LaSb ends, before relaxing and in one cell of its face, in LaSb, LaSb at 3.3 Å", "Nb₅N₆ ends, before relaxing and in one cell of its face, in Nb₄N₄, Nb₄N₄ at 1.5 Å"], "other_endings": ["in the same DFT with Nb₅N₆ ending in Nb₂N₄, Nb₄N₄ at 1.5 Å, Nb₄N₄ at 3.0 Å, which ranks 0.40 J/m² behind: contact potential −0.08 eV and work of separation 1.88 J/m², with a bare work function of 3.83 eV for Nb₅N₆ and N–La nearest across (its joined cell's furthest atom, of La, moved 1.33 Å; less sure, for a rearranged joined cell)", "in the same DFT with Nb₅N₆ ending in NbN₂, Nb₄N₄ at 1.5 Å, Nb₄N₄ at 3.0 Å (the cut goes through a plane of Nb₂N₄, and leaves it partly filled, with NbN₂), which ranks 0.75 J/m² behind: contact potential +0.08 eV and work of separation 1.40 J/m², with a bare work function of 3.99 eV for Nb₅N₆ and N–La nearest across (its joined cell's furthest atom, of Sb, moved 1.22 Å; less sure, for a rearranged joined cell)"], "bonding": "shortest distance across 2.57 Å (N–La, the film's atom first); contacts within 1.17 times their covalent radii and 0.7 Å of both atoms' shortest: N–La 7.5 per nm² at 2.57–3.17 Å, Nb–Sb 7.5 per nm² at 2.77–3.25 Å, Nb–La 2.8 per nm² at 3.05–3.24 Å", "structure": {"cell_A": [[4.624, 9.247, 0.0], [-9.247, 4.624, 0.0], [0.0, 0.0, 38.4]], "symbols": "La Sb La Sb La Sb La Sb La Sb La Sb La Sb La Sb La Sb La Sb La Sb La Sb La Sb La Sb La Sb La Sb La Sb La Sb La Sb La Sb Nb Nb N N N N Nb Nb Nb Nb N N N N N N N N Nb Nb Nb Nb Nb Nb N N N N Nb Nb Nb Nb N N N N N N N N Nb Nb Nb Nb Nb Nb N N N N Nb Nb Nb Nb N N N N N N N N Nb Nb Nb Nb Nb Nb N N N N Nb Nb Nb Nb N N N N N N N N Nb Nb Nb Nb Nb Nb N N N N Nb Nb Nb Nb N N N N N N N N Nb Nb Nb Nb Nb Nb N N N N Nb Nb Nb Nb N N N N N N N N Nb Nb Nb Nb", "substrate_atoms": 40, "positions_from_the_learned_potential_A": [[-2.31, 6.95, 7.23], [-4.63, 4.64, 7.07], [-4.62, 4.64, 10.36], [-2.32, 6.95, 10.39], [-2.33, 6.94, 13.58], [-4.62, 4.62, 13.72], [-4.4, 4.63, 17.1], [-2.24, 7.06, 16.74], [-2.31, 11.58, 7.23], [-4.63, 9.26, 7.07], [-4.62, 9.26, 10.36], [-2.32, 11.57, 10.39], [-2.29, 11.56, 13.63], [-4.61, 9.28, 13.68], [-4.62, 9.18, 17.12], [-2.25, 11.54, 17.01], [-6.94, 6.95, 7.23], [-0.0, 0.01, 7.07], [0.0, 0.01, 10.36], [-6.94, 6.95, 10.39], [-6.89, 6.97, 13.62], [-4.6, 13.86, 13.64], [-8.99, 4.68, 16.85], [-6.91, 7.11, 16.84], [2.31, 6.95, 7.23], [-0.0, 4.64, 7.07], [0.0, 4.64, 10.36], [2.31, 6.95, 10.39], [2.29, 6.9, 13.66], [-0.02, 4.6, 13.62], [-0.25, 4.6, 16.93], [2.04, 6.77, 16.91], [-2.31, 2.33, 7.23], [-0.0, 9.26, 7.07], [0.0, 9.26, 10.36], [-2.32, 2.32, 10.39], [-2.3, 2.32, 13.59], [0.0, 9.25, 13.55], [0.02, 9.28, 16.74], [-2.27, 2.12, 16.8], [-2.02, 2.82, 31.31], [-3.71, 11.0, 31.31], [-5.5, 4.49, 31.33], [-0.22, 9.33, 31.32], [2.12, 8.16, 31.33], [-7.83, 5.66, 31.32], [1.39, 9.63, 29.95], [-7.11, 4.19, 29.95], [2.92, 6.91, 30.07], [-1.71, 9.22, 30.07], [-2.09, 11.31, 29.92], [-1.29, 1.34, 29.92], [-4.43, 12.47, 29.92], [-3.63, 2.52, 29.92], [-0.16, 9.47, 28.45], [-7.91, 5.52, 28.45], [2.19, 8.3, 28.45], [-5.56, 4.35, 28.46], [4.07, 9.22, 28.37], [-0.54, 11.53, 28.37], [-3.65, 11.11, 28.37], [-2.07, 2.71, 28.38], [1.37, 9.59, 26.9], [-7.09, 4.24, 26.9], [-2.05, 11.35, 26.91], [-3.67, 2.48, 26.92], [-1.29, 1.3, 26.91], [-4.42, 12.53, 26.91], [-2.09, 2.69, 25.45], [-3.63, 11.14, 25.44], [4.08, 9.22, 25.41], [-0.55, 11.54, 25.4], [-5.54, 4.38, 25.37], [2.19, 8.26, 25.37], [-7.91, 5.56, 25.37], [-0.18, 9.44, 25.38], [-3.66, 2.51, 23.94], [-4.43, 12.49, 23.94], [-1.29, 1.33, 23.94], [-2.06, 11.31, 23.95], [0.6, 2.29, 23.88], [-4.01, 4.6, 23.89], [-7.11, 4.2, 23.87], [1.39, 9.63, 23.87], [-2.12, 2.67, 22.43], [-3.59, 11.16, 22.44], [-5.52, 4.44, 22.41], [-0.21, 9.38, 22.4], [2.15, 8.2, 22.42], [-7.89, 5.62, 22.4], [1.36, 9.65, 20.95], [-7.1, 4.18, 20.94], [2.92, 6.83, 20.92], [-1.68, 9.2, 20.83], [-2.04, 11.31, 20.88], [-1.33, 1.41, 20.89], [-4.4, 12.44, 20.94], [-3.66, 2.51, 20.85], [-0.19, 9.46, 19.28], [-8.03, 5.49, 19.42], [2.25, 8.28, 19.54], [-5.5, 4.36, 19.38], [4.02, 9.19, 19.76], [-0.59, 11.5, 19.48], [-3.65, 11.02, 19.49], [-2.01, 2.89, 19.44], [0.3, 7.45, 31.31], [-6.02, 6.38, 31.31], [-3.19, 9.12, 31.33], [-2.53, 4.71, 31.32], [-0.2, 3.54, 31.33], [-5.52, 10.28, 31.32], [-0.92, 5.01, 29.95], [-4.8, 8.81, 29.95], [0.61, 2.29, 30.07], [-4.02, 4.6, 30.07], [-4.4, 6.68, 29.92], [1.02, 5.97, 29.92], [-6.74, 7.85, 29.92], [-1.32, 7.14, 29.92], [-2.47, 4.85, 28.45], [-5.6, 10.15, 28.45], [-0.12, 3.67, 28.45], [-3.25, 8.97, 28.46], [1.76, 4.6, 28.37], [-2.86, 6.91, 28.37], [-5.96, 6.49, 28.37], [0.24, 7.34, 28.38], [-0.94, 4.96, 26.9], [-4.78, 8.86, 26.9], [-4.36, 6.72, 26.91], [-1.36, 7.11, 26.92], [1.02, 5.92, 26.91], [-6.73, 7.9, 26.91], [0.23, 7.31, 25.45], [-5.95, 6.51, 25.44], [1.77, 4.6, 25.41], [-2.86, 6.91, 25.4], [-3.23, 9.01, 25.37], [-0.12, 3.64, 25.37], [-5.6, 10.19, 25.37], [-2.49, 4.82, 25.38], [-1.33, 7.13, 23.93], [-6.75, 7.87, 23.94], [1.03, 5.95, 23.94], [-4.38, 6.69, 23.93], [2.92, 6.91, 23.9], [-1.71, 9.2, 23.89], [-4.79, 8.81, 23.87], [-0.92, 5.01, 23.85], [0.21, 7.25, 22.4], [-5.93, 6.57, 22.41], [-3.18, 9.02, 22.4], [-2.51, 4.81, 22.39], [-0.15, 3.61, 22.39], [-5.55, 10.2, 22.43], [-0.91, 5.03, 20.88], [-4.8, 8.8, 20.93], [0.62, 2.34, 20.87], [-4.02, 4.59, 20.91], [-4.43, 6.67, 20.82], [1.04, 5.92, 20.84], [-6.75, 7.88, 20.84], [-1.3, 7.13, 20.77], [-2.55, 4.85, 19.33], [-5.56, 10.19, 19.38], [-0.07, 3.66, 19.33], [-3.22, 8.98, 19.39], [1.83, 4.64, 19.4], [-2.89, 6.91, 19.49], [-6.13, 6.34, 19.42], [0.4, 7.43, 19.38]], "relaxed_positions_A": [[-2.31, 6.95, 7.23], [-4.63, 4.64, 7.07], [-4.62, 4.64, 10.36], [-2.32, 6.95, 10.39], [-2.35, 6.94, 13.56], [-4.65, 4.64, 13.7], [-4.45, 4.65, 17.1], [-2.35, 7.07, 16.71], [-2.31, 11.58, 7.23], [-4.63, 9.26, 7.07], [-4.62, 9.26, 10.36], [-2.32, 11.57, 10.39], [-2.32, 11.58, 13.64], [-4.64, 9.29, 13.69], [-4.65, 9.25, 17.12], [-2.27, 11.6, 17.04], [-6.94, 6.95, 7.23], [-0.0, 0.01, 7.07], [0.0, 0.01, 10.36], [-6.94, 6.95, 10.39], [-6.93, 6.98, 13.64], [-4.63, 13.86, 13.63], [-9.03, 4.72, 16.83], [-6.99, 7.21, 16.92], [2.31, 6.95, 7.23], [-0.0, 4.64, 7.07], [0.0, 4.64, 10.36], [2.31, 6.95, 10.39], [2.27, 6.91, 13.68], [-0.05, 4.61, 13.63], [-0.36, 4.61, 16.98], [1.98, 6.8, 16.98], [-2.31, 2.33, 7.23], [-0.0, 9.26, 7.07], [0.0, 9.26, 10.36], [-2.32, 2.32, 10.39], [-2.34, 2.32, 13.6], [-0.02, 9.26, 13.55], [-0.09, 9.29, 16.75], [-2.37, 2.12, 16.8], [-1.99, 2.82, 31.35], [-3.68, 10.99, 31.35], [-5.47, 4.49, 31.37], [-0.19, 9.32, 31.36], [2.14, 8.15, 31.37], [-7.8, 5.65, 31.36], [1.42, 9.62, 29.99], [-7.08, 4.18, 29.99], [2.95, 6.91, 30.11], [-1.68, 9.22, 30.11], [-2.06, 11.3, 29.96], [-1.26, 1.34, 29.96], [-4.4, 12.47, 29.96], [-3.6, 2.51, 29.96], [-0.13, 9.46, 28.49], [-7.88, 5.52, 28.49], [2.22, 8.29, 28.49], [-5.53, 4.34, 28.49], [4.1, 9.21, 28.41], [-0.52, 11.53, 28.41], [-3.62, 11.1, 28.41], [-2.04, 2.71, 28.41], [1.4, 9.58, 26.94], [-7.06, 4.23, 26.94], [-2.02, 11.34, 26.95], [-3.64, 2.48, 26.95], [-1.26, 1.29, 26.95], [-4.39, 12.52, 26.95], [-2.06, 2.68, 25.49], [-3.61, 11.13, 25.48], [4.11, 9.22, 25.45], [-0.52, 11.53, 25.44], [-5.51, 4.37, 25.41], [2.22, 8.25, 25.41], [-7.88, 5.56, 25.41], [-0.15, 9.44, 25.42], [-3.64, 2.52, 23.97], [-4.41, 12.49, 23.97], [-1.25, 1.33, 23.96], [-2.02, 11.3, 23.98], [0.63, 2.28, 23.89], [-3.99, 4.61, 23.89], [-7.08, 4.19, 23.9], [1.42, 9.63, 23.9], [-2.1, 2.66, 22.45], [-3.56, 11.16, 22.47], [-5.48, 4.43, 22.43], [-0.18, 9.38, 22.43], [2.19, 8.2, 22.45], [-7.87, 5.61, 22.43], [1.37, 9.67, 20.97], [-7.07, 4.16, 20.97], [2.94, 6.79, 20.91], [-1.66, 9.2, 20.84], [-2.0, 11.3, 20.96], [-1.31, 1.4, 20.93], [-4.38, 12.43, 20.97], [-3.64, 2.51, 20.89], [-0.16, 9.48, 19.31], [-8.0, 5.46, 19.43], [2.27, 8.29, 19.6], [-5.48, 4.35, 19.43], [4.05, 9.2, 19.78], [-0.59, 11.5, 19.45], [-3.57, 11.02, 19.51], [-2.04, 2.88, 19.45], [0.33, 7.44, 31.35], [-5.99, 6.37, 31.35], [-3.16, 9.11, 31.37], [-2.5, 4.7, 31.36], [-0.17, 3.53, 31.37], [-5.49, 10.27, 31.36], [-0.89, 5.0, 29.99], [-4.77, 8.81, 29.99], [0.64, 2.28, 30.11], [-3.99, 4.59, 30.11], [-4.37, 6.67, 29.96], [1.05, 5.96, 29.96], [-6.71, 7.84, 29.96], [-1.29, 7.13, 29.96], [-2.44, 4.84, 28.49], [-5.57, 10.14, 28.49], [-0.09, 3.67, 28.49], [-3.22, 8.97, 28.49], [1.79, 4.59, 28.41], [-2.83, 6.9, 28.41], [-5.93, 6.48, 28.41], [0.27, 7.33, 28.41], [-0.91, 4.96, 26.94], [-4.75, 8.85, 26.94], [-4.33, 6.72, 26.95], [-1.33, 7.1, 26.95], [1.05, 5.91, 26.95], [-6.7, 7.9, 26.95], [0.26, 7.31, 25.49], [-5.92, 6.51, 25.48], [1.79, 4.59, 25.45], [-2.83, 6.91, 25.44], [-3.2, 9.0, 25.41], [-0.09, 3.63, 25.41], [-5.57, 10.18, 25.41], [-2.46, 4.81, 25.42], [-1.31, 7.13, 23.96], [-6.73, 7.87, 23.97], [1.07, 5.94, 23.97], [-4.35, 6.68, 23.96], [2.95, 6.91, 23.91], [-1.67, 9.2, 23.88], [-4.77, 8.8, 23.9], [-0.9, 5.0, 23.89], [0.25, 7.25, 22.44], [-5.91, 6.56, 22.44], [-3.16, 9.01, 22.42], [-2.49, 4.82, 22.42], [-0.13, 3.61, 22.42], [-5.53, 10.19, 22.45], [-0.87, 5.05, 20.89], [-4.78, 8.78, 20.94], [0.67, 2.34, 20.86], [-3.96, 4.59, 20.86], [-4.42, 6.67, 20.86], [1.08, 5.89, 20.89], [-6.72, 7.89, 20.89], [-1.26, 7.12, 20.83], [-2.5, 4.87, 19.3], [-5.56, 10.17, 19.39], [-0.06, 3.64, 19.37], [-3.21, 8.97, 19.41], [1.85, 4.59, 19.35], [-2.88, 6.92, 19.47], [-6.1, 6.37, 19.45], [0.43, 7.4, 19.43]], "largest_force_eV_per_A": 0.067}, "notes_on_the_results": {"warnings": ["LaSb has few states at its Fermi level, which its faces, strain or doping can therefore move, and it's calculated without spin–orbit coupling. On this k-mesh its slab shows a gap of 0.14 eV, within which that level is unsure, and the standard errors allow half of it."]}, "run_times": ["structure search with the learned potential PET-MAD and D3 (172 atoms): 527 s on 16 vCPUs (AMD EPYC).", "r²SCAN+rVV10 relaxation of a slab in our DFT code, 7 runs (40 to 172 atoms): 58 to 1,384 s each on 16 vCPUs (AMD EPYC).", "r²SCAN+rVV10 single point of a slab in our DFT code, 6 runs (132 to 172 atoms): 128 to 461 s each on 60 vCPUs (AMD EPYC, Intel Xeon).", "r²SCAN+rVV10 single point of a slab in our DFT code (40 atoms): 108 s on 16 vCPUs (AMD EPYC)."]}